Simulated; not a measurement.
{"formula": "Al2W3O12", "space_group": "Pbcn", "property": "relaxed structure and ground state", "method": {"name": "r²SCAN", "program": "VASP 6.6.1", "in_general": "The crystal is relaxed with density functional theory in VASP, a plane-wave PAW code, using r²SCAN, a meta-GGA functional, with spin. DFT starts from a learned potential's guess (PET-MAD or PET-OMat) where that lies near the starting structure, and from the starting structure too where the guess goes far. A few collinear magnetic orders are tried wherever a moment survives, and the relaxation keeps the starting symmetry unless such an order lowers it. All this is at 0 K, for perfectly ordered crystals, without zero-point energy, spin–orbit coupling, a Hubbard U or long-range dispersion forces. VASP gives the energies, forces and stresses, and our own optimiser moves the atoms and the cell, with the stress corrected for the finite cutoff."}, "structure": {"cell": {"a": 12.609, "b": 9.077, "c": 9.159}, "sites": [["Al", "8d", 0.1195, 0.2502, 0.0347], ["W", "4c", 0, 0.524, 0.25], ["W", "8d", 0.1448, 0.103, 0.3806], ["O", "8d", 0.0206, 0.1814, 0.4263], ["O", "8d", 0.0642, 0.3649, 0.8819], ["O", "8d", 0.0962, 0.4098, 0.165], ["O", "8d", 0.1396, 0.0903, 0.9077], ["O", "8d", 0.1704, 0.137, 0.1929], ["O", "8d", 0.2444, 0.182, 0.4925]], "relaxed_in": "r²SCAN", "starting_structure": "a calculated one from the Materials Project", "before_relaxation": {"space_group": "Pbcn", "cell": {"a": 12.608, "b": 9.087, "c": 9.165}, "sites": [["Al", "8d", 0.1197, 0.2502, 0.035], ["W", "4c", 0, 0.524, 0.25], ["W", "8d", 0.1449, 0.1025, 0.3806], ["O", "8d", 0.02, 0.1808, 0.4262], ["O", "8d", 0.0644, 0.365, 0.8827], ["O", "8d", 0.0966, 0.4091, 0.1653], ["O", "8d", 0.14, 0.0914, 0.9075], ["O", "8d", 0.1708, 0.1366, 0.1924], ["O", "8d", 0.2445, 0.1818, 0.4933]]}}, "values": {"volume_Å3_per_atom": 15.42, "density_g_per_cm3": 5.05, "formation_energy_eV_per_atom": -2.598, "cohesive_energy_eV_per_atom": 6.41, "band_gap_eV": 5.0, "least_direct_gap_eV": 5.05, "magnetic_order": "none"}, "notes_on_the_results": {"notes": ["Relaxed Al₂W₃O₁₂: space group Pbcn, 68 atoms in the primitive cell, 15.42 Å³ per atom, 5.05 g/cm³", "Neighbours: Al has 6 O at 1.86 to 1.91 Å [AlO₆ octahedron]. W1 and W2 have 4 O at 1.77 to 1.78 Å [WO₄ tetrahedron]. O1, O2, O3, O4, O5 and O6 have 1 W at 1.77 to 1.78 Å and 1 Al at 1.86 to 1.91 Å (W–O–Al 141 to 174°). The shortest Al–W distance is 3.45 Å.", "Formation energy: −2.598 eV per atom, from fcc Al (space group Fm-3m), bcc W (space group Im-3m) and O₂ molecules.", "Magnetism: no moments survive from a start with parallel spins.", "Band gap (r²SCAN): 5.00 eV, indirect, from Γ to a point near k = (0, 0.42, 0). At their nearest, the two edges' k-points lie 0.29 Å⁻¹ apart. The least direct gap is 5.05 eV, at a point near k = (0, 0.17, 0). Here k is in the reciprocal axes of the conventional cell."]}, "run_times": {"this_calculation": ["The learned potential PET-MAD, first guess at the structure, which DFT may not use (68 atoms): 32 s on 4 vCPUs (AMD EPYC).", "VASP, r²SCAN single point, 2 runs (68 atoms): 20 min (4 k-points, spin-polarised, light settings) and 32 min (24 k-points) on 16 vCPUs (AMD EPYC).", "The learned potential PET-OMat, finite-difference Hessian to precondition DFT's relaxation (68 atoms): 35 s on 4 vCPUs (AMD EPYC).", "VASP, r²SCAN relaxation (68 atoms, 4 k-points, 6 steps): 59 min on 16 vCPUs (AMD EPYC).", "VASP, r²SCAN single point with band energies (68 atoms, 8 k-points, bands at 70 k-points): 2.0 h on 16 vCPUs (AMD EPYC).", "Together these used 61 vCPU-hours."]}}